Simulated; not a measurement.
{"formula": "Zn4P6N12Se", "space_group": "I-43m", "property": "Pockels effect", "method": {"name": "r²SCAN perturbation theory for χ⁽²⁾, the Raman tensors, the Born charges and the vibrations at Γ, in a clamped cell at 0 K and at low optical frequency", "program": "The DFT code, with our own scripts for combining those by Veithen, Gonze and Ghosez's formula", "known_error": "In our tests on ten bulk crystals with gaps over 1.5 eV in r²SCAN, a main entry was typically 16% from the measured one and 0.6 to 1.3 times it, but three or four times off against films of AlN and GaN, and other entries were rougher."}, "notes": ["r is in Voigt's notation, with x, y and z along a, b and c. Symmetry gives the entries that aren't listed, and all change sign in the inverted crystal.", "Each largest value is over all polarisations of the light and directions of the field. The field's sense, which isn't given, is the one that makes r positive, and its parts' signs follow that.", "A field E changes the refractive index n by −n³rE/2.", "A direction in square brackets is a lattice vector's.", "The remaining notes are on the crystal's structure and ground state.", "The gap in r²SCAN is typically 20 to 30% too narrow, by our tests."], "structure": {"cell": {"a": 8.226}, "sites": [["Zn", "8c", 0.1716, 0.1716, 0.1716], ["P", "12d", 0.25, 0.5, 0], ["N", "24g", 0.141, 0.141, 0.4128], ["Se", "2a", 0, 0, 0]], "relaxed_in": "r²SCAN", "starting_structure": "a calculated one from the Open Quantum Materials Database"}, "values": {"largest_r_pm_per_V": 0.92, "largest_n3r_pm_per_V": 8.17, "largest_n3r_over_the_permittivity_along_the_field_pm_per_V": 1.0, "of_the_largest_r": {"light_polarised": "along [111]", "field": "along [111]", "electrons_part_pm_per_V": 0.77, "ions_part_pm_per_V": 0.15, "clamped_permittivity_along_the_field": 8.18, "vibrations_that_give_most": [{"frequency_cm-1": 200, "part_pm_per_V": -0.22, "kinetic_energy": "48% on Zn, 32% on N and 18% on P"}, {"frequency_cm-1": 439, "part_pm_per_V": 0.1, "kinetic_energy": "86% on N and 12% on P"}, {"frequency_cm-1": 561, "part_pm_per_V": 0.1, "kinetic_energy": "51% on P and 48% on N"}]}, "r_pm_per_V": {"r41": -0.79}, "electrons_parts_pm_per_V": {"r41": -0.66}, "ions_parts_pm_per_V": {"r41": -0.13}, "refractive_index": 2.074}, "ground_state": {"method": "r²SCAN", "program": "dft", "energy_above_hull_meV_per_atom": 0, "magnetic_order": "none"}, "notes_on_the_results": {"notes": ["The electrons' response keeps r²SCAN's own gap, which is about 4.9 eV on its k-mesh, though a mesh can miss the band edges. The cell is clamped, as above its acoustic resonances, so the part that a piezoelectric strain adds is left out.", "The product n³r is largest for about the same light and field as r.", "The ratio of n³r to the clamped permittivity along the field is largest for about the same light and field as r."]}, "run_times": {"this_property": ["r²SCAN DFPT Raman tensors and χ⁽²⁾ with their ground state (23 atoms, 3×3×3 k-mesh, further k-points of its own for the field's response): 74 s on 16 vCPUs (AMD EPYC).", "r²SCAN DFPT Γ-point phonons, permittivity and Born charges with their ground state (23 atoms, 32 k-points, further k-points of its own for the field's response): 35 s on 16 vCPUs (AMD EPYC).", "Together these used 29 vCPU-minutes."]}}